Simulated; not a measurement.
{"material": "amorphous SiO₂/largely crystalline HfO₂ with an oxide layer of 75% La and 25% Ga", "family": "dipole layers between amorphous silica and largely crystalline hafnia", "design": {"dopant": "La", "codopant": "Ga", "share": 25}, "added_cations_1e14_per_cm2": {"Ga": 1.81, "La": 5.44}, "method": "Learned potentials made this structure. NEP89 quenched the two films, and PET-MAD relaxed them, and then, with every mass set to 25 u, melted the middle of the stack at 5000 K, held it at 3200 K for 4.5 ps, cooled it to 1400 K in 9 ps and then to 100 K, and relaxed it. r²SCAN at 500 eV (PAW, Γ point, dipole correction) then relaxed it for up to 12 steps, towards 0.12 eV/Å. Atoms tagged 0 stayed where the potentials put them, and those tagged 2 moved as one body. The undoped stacks' and crystalline oxides' values were calculated beforehand in the DFT code, with the same PAW files. A threshold shift is the vacuum step of a blank, which is the same stack with a layer of HfO₂, less this stack's.", "check_against_measurements": "This method missed its check: for six elements, differences between mean shifts were 0.32 V off, where 0.25 was allowed and predicting no change gives 0.44. That supports a large change's direction, and not its size. The other quantities are unchecked. No measured shift was compared for Ga.", "limits": "There is no silicon channel, gate metal or fixed charge, and the layer was put at the interface by hand. The potentials have no explicit long-range electrostatics. PET-MAD's energies favour large dipoles more than r²SCAN's do, so it probably exaggerates differences between layers. The slab's free faces can set its gap. The melt's height is fixed by an assumed volume for each oxide, which the added thickness mostly repeats.", "note": "This is one small glass. Its step scatters from glass to glass by 0.6 to 1.2 V, depending on the layer, so only the mean of many is a prediction. A state's shares are as the DFT code divides it among the atoms, and another division would give other shares.", "zero_of_the_shifts": "The blank only adds HfO₂ to HfO₂, which should shift nothing, yet its vacuum step lies 0.26 ± 0.05 V from that of the stack with no layer, for an unknown cause. So the zero of these shifts is unsure by about that much, and those from the blank were mostly more negative than the measured ones.", "threshold_shift_of_all_cells_V": {"mean": -0.557, "standard_error": 0.062, "cells": 128, "mean_from_the_stack_with_no_layer": -0.292}, "r2SCAN": {"vacuum_step_hafnia_less_silica_eV": -1.638, "slab_gap_eV": 4.032, "highest_filled_state_shares": {"O": 0.94, "Si": 0.0, "Hf": 0.06, "La": 0.0, "Ga": 0.0}, "lowest_empty_state_shares": {"O": 0.47, "Si": 0.0, "Hf": 0.52, "La": 0.0, "Ga": 0.0}, "threshold_shift_V": 0.113, "largest_force_left_eV_per_angstrom": 0.107, "dopants": {"Ga": {"effective_coordination_number": 3.91, "oxygen_bond_angstrom": 1.862, "share_of_its_oxygens_on_Si": 0.75, "share_of_its_oxygens_on_Hf": 0.25}, "La": {"effective_coordination_number": 5.25, "oxygen_bond_angstrom": 2.445, "share_of_its_oxygens_on_Si": 0.72, "share_of_its_oxygens_on_Hf": 0.56}}, "Si_O_Si_bridges": 36, "oxygens_on_one_Si": 24, "O_O_bonds": 0}, "structure_from_the_learned_potentials": {"cell_angstrom": [10.5, 10.5, 29.0], "elements": "O Si Si O O O Si O O O O Si O Si Si O Si Si O O O Si Si O O O O O O O O O Si O O O Si Si O O O Si O O O O Si O Si O Si O O O O Si O O Si Si O O Si Si O O Si O Si O O O Hf O O Hf O O Hf O O O Hf Hf Hf O O Hf O O Hf O O Hf O O O Hf O O O O O O Hf Hf O O O O O O O O O O O Hf Hf O O O O O O Hf Hf O O Hf O O Hf Hf Hf O O O O Hf O Hf Hf Hf La La O O O O La O O O O O Ga La O Ga La La O O", "tags": "11011110011110101111101110110111100101000000001100000110011111001001000012212211222112212211122211111112211121121222122111212212221122222111122111111111111111111111", "positions_angstrom": [[1.67, 2.571, 9.07], [1.549, 7.867, 9.128], [0.545, 3.571, 8.629], [0.848, 4.289, 12.665], [10.454, 4.479, 9.81], [6.462, 7.273, 15.185], [3.031, 10.06, 14.002], [4.433, 6.752, 5.042], [5.133, 9.379, 5.538], [8.758, 9.722, 10.333], [4.877, 5.533, 9.283], [9.915, 5.936, 10.208], [7.574, 8.143, 12.033], [8.955, 9.348, 6.679], [1.372, 8.47, 11.983], [5.259, 4.156, 5.098], [2.066, 3.267, 12.643], [7.189, 5.796, 15.042], [1.823, 3.305, 17.077], [8.756, 1.731, 9.733], [2.224, 2.521, 14.092], [8.358, 6.497, 7.933], [3.016, 2.612, 17.891], [7.644, 5.425, 16.544], [3.436, 3.538, 19.205], [4.256, 7.725, 7.48], [8.461, 6.3, 9.55], [3.474, 4.166, 12.522], [6.817, 6.023, 7.856], [1.814, 6.936, 12.439], [8.251, 10.475, 12.872], [9.898, 9.995, 16.291], [4.876, 0.214, 9.26], [9.848, 2.943, 7.655], [9.446, 10.3, 7.893], [2.11, 9.697, 12.709], [4.066, 5.213, 5.476], [1.944, 1.347, 10.065], [5.896, 3.523, 7.509], [5.955, 1.586, 5.583], [10.474, 4.151, 5.366], [6.244, 3.152, 5.963], [1.408, 8.662, 7.716], [2.59, 8.597, 5.475], [10.284, 9.016, 5.754], [8.441, 7.936, 7.253], [7.86, 1.495, 13.492], [0.575, 0.456, 9.935], [6.064, 0.06, 6.197], [7.864, 3.404, 5.776], [1.165, 8.214, 6.183], [2.559, 4.74, 5.029], [1.379, 4.453, 7.532], [5.01, 9.265, 9.958], [10.263, 8.694, 12.155], [1.242, 4.994, 5.98], [0.971, 6.608, 6.012], [2.556, 6.612, 9.097], [8.758, 9.238, 11.872], [9.514, 0.353, 9.43], [5.745, 1.225, 10.189], [6.878, 4.072, 9.884], [9.262, 3.897, 6.441], [3.867, 6.323, 8.269], [3.286, 0.653, 9.48], [5.434, 0.229, 7.697], [4.122, 8.143, 5.882], [0.164, 7.137, 9.458], [6.134, 4.733, 8.57], [9.126, 5.378, 7.082], [7.634, 10.082, 6.04], [3.843, 5.244, 7.076], [1.822, 10.335, 19.793], [5.673, 7.573, 22.154], [5.672, 10.296, 21.961], [0.841, 8.614, 16.094], [9.172, 7.572, 22.153], [7.424, 5.087, 23.916], [3.354, 7.452, 18.643], [7.541, 2.87, 20.266], [9.175, 10.296, 21.962], [0.422, 2.646, 23.966], [9.173, 3.794, 23.543], [9.006, 4.229, 20.128], [10.495, 5.885, 13.62], [3.922, 5.087, 23.916], [9.171, 2.322, 22.153], [4.449, 7.549, 15.696], [3.922, 7.895, 23.968], [7.422, 2.645, 23.971], [9.874, 7.426, 18.934], [4.311, 2.178, 16.945], [0.391, 6.362, 20.366], [9.174, 9.043, 23.544], [0.423, 7.895, 23.967], [0.424, 10.338, 23.918], [8.001, 7.968, 18.283], [5.619, 3.302, 20.068], [8.404, 5.92, 13.97], [3.627, 6.303, 20.278], [4.947, 1.498, 19.779], [2.732, 7.984, 16.754], [3.723, 6.001, 14.723], [0.422, 5.088, 23.916], [2.173, 3.793, 23.542], [0.275, 4.784, 17.203], [10.457, 7.039, 17.117], [2.026, 10.266, 15.259], [7.422, 10.336, 23.918], [5.063, 6.863, 17.759], [9.155, 5.42, 18.498], [9.174, 5.047, 21.958], [9.591, 3.091, 17.098], [2.174, 10.296, 21.961], [5.673, 5.047, 21.96], [5.673, 2.322, 22.155], [7.522, 5.953, 20.27], [5.673, 3.794, 23.543], [7.422, 6.458, 22.442], [0.386, 3.78, 19.627], [0.413, 7.637, 14.527], [0.894, 8.815, 18.941], [2.173, 2.321, 22.153], [1.961, 5.844, 18.212], [3.923, 2.646, 23.969], [3.922, 1.207, 22.444], [4.816, 0.357, 18.02], [7.423, 7.895, 23.97], [2.172, 5.047, 21.96], [2.173, 9.043, 23.544], [0.507, 1.042, 20.384], [6.204, 4.211, 18.415], [0.422, 6.457, 22.442], [5.674, 9.043, 23.544], [0.421, 1.207, 22.443], [2.172, 7.573, 22.151], [3.923, 10.337, 23.919], [3.739, 9.358, 19.222], [6.759, 0.788, 17.632], [2.018, 4.878, 19.923], [5.009, 6.814, 12.168], [7.422, 1.207, 22.444], [3.922, 6.458, 22.442], [6.947, 6.156, 18.334], [0.476, 1.758, 15.546], [5.403, 9.194, 12.099], [6.306, 4.513, 14.549], [7.282, 2.452, 12.294], [9.547, 5.995, 11.745], [0.246, 4.841, 15.287], [7.538, 9.511, 16.361], [2.609, 1.068, 18.342], [4.147, 0.617, 13.517], [2.073, 2.053, 11.529], [5.181, 9.414, 16.661], [1.889, 8.704, 10.449], [7.187, 2.283, 10.431], [4.606, 2.741, 14.32], [9.083, 2.104, 14.342], [3.496, 6.04, 12.902], [7.058, 5.788, 11.834], [7.438, 2.886, 16.597], [3.957, 8.709, 14.145], [6.706, 1.308, 14.655]]}, "structure_after_r2SCAN": {"cell_angstrom": [10.5, 10.5, 29.0], "elements": "O Si Si O O O Si O O O O Si O Si Si O Si Si O O O Si Si O O O O O O O O O Si O O O Si Si O O O Si O O O O Si O Si O Si O O O O Si O O Si Si O O Si Si O O Si O Si O O O Hf O O Hf O O Hf O O O Hf Hf Hf O O Hf O O Hf O O Hf O O O Hf O O O O O O Hf Hf O O O O O O O O O O O Hf Hf O O O O O O Hf Hf O O Hf O O Hf Hf Hf O O O O Hf O Hf Hf Hf La La O O O O La O O O O O Ga La O Ga La La O O", "tags": "11011110011110101111101110110111100101000000001100000110011111001001000012212211222112212211122211111112211121121222122111212212221122222111122111111111111111111111", "positions_angstrom": [[1.669, 2.569, 9.073], [1.568, 7.87, 9.12], [0.545, 3.571, 8.629], [1.048, 4.184, 12.578], [10.472, 4.482, 9.807], [6.809, 7.081, 15.179], [3.338, 9.908, 14.009], [4.433, 6.752, 5.042], [5.133, 9.379, 5.538], [8.908, 9.62, 10.345], [4.874, 5.522, 9.274], [9.968, 5.952, 10.184], [7.766, 8.045, 12.07], [8.955, 9.348, 6.679], [1.543, 8.395, 12.006], [5.259, 4.156, 5.098], [2.27, 3.163, 12.577], [7.502, 5.6, 15.029], [2.221, 3.014, 16.997], [8.795, 1.663, 9.749], [2.439, 2.414, 14.022], [8.358, 6.497, 7.933], [3.402, 2.306, 17.821], [7.948, 5.16, 16.516], [3.835, 3.201, 19.145], [4.256, 7.725, 7.48], [8.488, 6.266, 9.558], [3.675, 4.058, 12.444], [6.817, 6.023, 7.856], [2.009, 6.846, 12.395], [8.356, 10.405, 12.835], [10.264, 9.775, 16.312], [4.907, 0.171, 9.25], [9.848, 2.943, 7.655], [9.446, 10.3, 7.893], [2.383, 9.547, 12.742], [4.066, 5.213, 5.476], [2.0, 1.314, 10.007], [5.896, 3.523, 7.509], [5.955, 1.586, 5.583], [10.474, 4.151, 5.366], [6.244, 3.152, 5.963], [1.408, 8.662, 7.716], [2.59, 8.597, 5.475], [10.284, 9.016, 5.754], [8.441, 7.936, 7.253], [8.04, 1.432, 13.448], [0.639, 0.418, 9.894], [6.064, 0.06, 6.197], [7.864, 3.404, 5.776], [1.165, 8.214, 6.183], [2.559, 4.74, 5.029], [1.379, 4.453, 7.532], [5.03, 9.207, 9.91], [10.446, 8.689, 12.253], [1.242, 4.994, 5.98], [0.971, 6.608, 6.012], [2.547, 6.595, 9.083], [8.929, 9.157, 11.89], [9.573, 0.302, 9.434], [5.816, 1.121, 10.221], [6.882, 4.037, 9.878], [9.262, 3.897, 6.441], [3.867, 6.323, 8.269], [3.334, 0.638, 9.397], [5.434, 0.229, 7.697], [4.122, 8.143, 5.882], [0.162, 7.164, 9.411], [6.134, 4.733, 8.57], [9.126, 5.378, 7.082], [7.634, 10.082, 6.04], [3.843, 5.244, 7.076], [2.279, 10.004, 19.74], [6.132, 7.139, 22.12], [6.13, 9.862, 21.926], [1.218, 8.399, 16.13], [9.631, 7.138, 22.118], [7.883, 4.652, 23.881], [3.779, 7.121, 18.61], [7.974, 2.531, 20.242], [9.634, 9.862, 21.927], [0.88, 2.211, 23.931], [9.631, 3.359, 23.508], [9.435, 3.897, 20.047], [10.77, 5.755, 13.585], [4.38, 4.653, 23.881], [9.629, 1.888, 22.118], [4.787, 7.35, 15.633], [4.38, 7.461, 23.933], [7.881, 2.211, 23.937], [10.267, 7.116, 18.962], [4.719, 1.906, 16.9], [0.818, 5.99, 20.332], [9.632, 8.608, 23.51], [0.882, 7.46, 23.933], [0.882, 9.903, 23.884], [8.387, 7.663, 18.306], [6.053, 2.955, 20.078], [8.734, 5.737, 13.992], [4.07, 5.938, 20.24], [5.336, 1.153, 19.798], [3.117, 7.738, 16.76], [3.977, 5.858, 14.637], [0.88, 4.653, 23.881], [2.632, 3.358, 23.508], [0.679, 4.544, 17.141], [10.864, 6.795, 17.14], [2.374, 10.086, 15.299], [7.881, 9.901, 23.884], [5.471, 6.58, 17.709], [9.55, 5.138, 18.446], [9.633, 4.612, 21.924], [9.957, 2.865, 17.023], [2.632, 9.861, 21.926], [6.132, 4.613, 21.925], [6.132, 1.888, 22.121], [7.972, 5.601, 20.265], [6.132, 3.359, 23.508], [7.881, 6.024, 22.408], [0.805, 3.456, 19.526], [0.745, 7.476, 14.554], [1.286, 8.507, 18.953], [2.632, 1.887, 22.119], [2.388, 5.539, 18.175], [4.381, 2.212, 23.934], [4.381, 0.772, 22.409], [5.207, 0.077, 17.99], [7.882, 7.46, 23.935], [2.63, 4.612, 21.925], [2.632, 8.608, 23.509], [0.956, 0.675, 20.367], [6.613, 3.911, 18.439], [0.88, 6.023, 22.407], [6.132, 8.609, 23.51], [0.88, 0.772, 22.408], [2.631, 7.139, 22.117], [4.381, 9.902, 23.885], [4.163, 9.033, 19.186], [7.152, 0.513, 17.625], [2.444, 4.537, 19.866], [5.219, 6.724, 12.121], [7.88, 0.773, 22.41], [4.381, 6.024, 22.407], [7.329, 5.852, 18.33], [0.756, 1.542, 15.469], [5.608, 9.131, 12.006], [6.564, 4.414, 14.441], [7.438, 2.403, 12.27], [9.733, 6.019, 11.744], [0.613, 4.682, 15.239], [7.948, 9.196, 16.438], [3.016, 0.76, 18.28], [4.401, 0.501, 13.499], [2.213, 1.946, 11.486], [5.564, 9.157, 16.634], [1.937, 8.68, 10.45], [7.225, 2.246, 10.411], [4.828, 2.661, 14.286], [9.321, 1.947, 14.284], [3.706, 5.933, 12.82], [7.243, 5.668, 11.893], [7.772, 2.621, 16.547], [4.295, 8.582, 14.145], [6.903, 1.312, 14.629]]}, "run_times": ["melt and quench of 2 cells with the learned potential PET-MAD, 64 runs (164 atoms): 2,234 to 7,259 s each on 4 vCPUs (AMD EPYC, Intel Xeon).", "r²SCAN relaxation, 128 runs (164 atoms): 120 to 1,363 s each on 16 vCPUs (AMD EPYC, Intel Xeon).", "HSE06 single point, 4 runs (164 atoms): 431 to 812 s each on 16 vCPUs (AMD EPYC, Intel Xeon)."]}